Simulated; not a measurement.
{"formula": "Pd", "space_group": "Fm-3m", "property": "relaxed structure and ground state", "method": {"name": "r²SCAN0", "program": "dft", "in_general": "The crystal is relaxed with density functional theory in a plane-wave PAW code, using r²SCAN0, a hybrid of r²SCAN with a quarter of exact exchange, with spin. DFT starts from a learned potential's guess (PET-MAD or PET-OMat) where that lies near the starting structure, and from the starting structure too where the guess goes far. A few collinear magnetic orders are tried wherever a moment survives, and the relaxation keeps the starting symmetry unless such an order lowers it. All this is at 0 K, for perfectly ordered crystals, without zero-point energy, spin–orbit coupling, a Hubbard U or long-range dispersion forces. Here r²SCAN relaxes each crystal first and searches its magnetic orders. r²SCAN0 then relaxes it again on a coarser k-mesh, and its energy is corrected to the usual mesh by the change that r²SCAN shows between the two. In HSE06, where we tested it, that leaves an error of about 2 meV per atom in an insulator, and up to 20 in a metal. Where both functionals give a crystal no moments and a gap of over 0.15 eV, and r²SCAN shows that the coarser mesh displaces its structure, that is corrected in the same way.", "caveats": ["In a magnetic alloy or element, r²SCAN0 has several states of the d orbitals, and one of lower symmetry may lie below this one. In our tests in HSE06 one did in four of eight such metals, by 0.04 to 0.21 eV per atom."]}, "notes": ["In a magnetic alloy or element, r²SCAN0 has several states of the d orbitals, and one of lower symmetry may lie below this one. In our tests in HSE06 one did in four of eight such metals, by 0.04 to 0.21 eV per atom.", "r²SCAN0 began from r²SCAN's result, and ran on a coarser k-mesh. Its energy is corrected to the usual mesh by the change that r²SCAN shows between the two, which in a metal leaves it uncertain by 5 to 20 meV per atom."], "values": {"volume_Å3_per_atom": 14.81, "density_g_per_cm3": 11.93, "formation_energy_eV_per_atom": 0.0, "band_gap_eV": 0.0, "magnetic_order": "ferromagnetic", "net_spin_moment_μB_per_formula_unit": 0.47, "largest_atomic_spin_moment_μB": 0.51}, "structure": {"cell": {"a": 3.898}, "sites": [["Pd", "4a", 0, 0, 0]], "relaxed_in": "r²SCAN0", "starting_structure": "a measured one from the Crystallography Open Database", "before_relaxation": {"space_group": "Fm-3m", "cell": {"a": 3.893}, "sites": [["Pd", "4a", 0, 0, 0]]}}, "measured": ["Measured at an unlisted temperature: a = 3.890 Å (Wyckoff, Crystal Structures, volume 1, 1963; COD 9008478). The relaxed volume is 0.6% larger.", "The calculation began from the structure of COD 9009820 (Ellner, Journal of the Less Common Metals, 1981, doi:10.1016/0022-5088(81)90140-5)."], "notes_on_the_results": {"notes": ["Relaxed Pd: space group Fm-3m, 1 atom in the primitive cell, 14.81 Å³ per atom, 11.93 g/cm³", "Neighbours: Pd has 12 Pd at 2.76 Å [cuboctahedron].", "Formation energy: 0.000 eV per atom, from fcc Pd (space group Fm-3m, ferromagnetic in the lowest state that our search found in r²SCAN0, unlike the real metal).", "Magnetism: ferromagnetic, with a net moment of 0.47 μB per formula unit (μ₀M = 0.368 T). The moments within atomic spheres, whose radii are about 0.4 of each atom's shortest bond and so grow with it, are Pd 0.51 μB. This order is the lowest that a search in r²SCAN found from seven collinear starts. In r²SCAN itself, the best order with opposed spins lies 11.7 meV per Pd above parallel spins.", "r²SCAN had relaxed the crystal to 14.97 Å³ per atom.", "Band gap (r²SCAN0): none, so it is a metal."]}, "run_times": {"this_calculation": ["r²SCAN single point, 11 runs: from 4 s (1 atom, 8×8×8 k-mesh, spin-polarised) to 10 s (4 atoms, 1,024 k-points, spin-polarised, light settings) on 4 vCPUs, summing to 72 s.", "r²SCAN relaxation, 3 runs (1 atom): from 6 s (24×24×24 k-mesh, 6 steps) to 12 s (24×24×24 k-mesh, spin-polarised, 4 steps) on 4 vCPUs (AMD EPYC), summing to 25 s.", "r²SCAN0 single point, 3 runs (1 atom, 14×14×14 k-mesh): from 15 s to 57 s (spin-polarised) on 16 vCPUs, summing to 2.0 min.", "r²SCAN0 relaxation (1 atom, 14×14×14 k-mesh, spin-polarised, 4 steps): 1.8 min on 16 vCPUs (Intel Xeon).", "Together these used 67 vCPU-minutes."]}}